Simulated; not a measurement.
{"formula": "ScAlO3", "space_group": "Pnma", "property": "core-level binding energy in X-ray photoemission", "of": {"line": "Sc 2p3/2"}, "method": {"name": "HSE06 without the valence electrons' spin–orbit coupling, with a core electron taken out of one atom in a supercell of 80 atoms, and the valence electrons relaxed (ΔSCF)", "program": "dft", "known_error": "In our tests without moments, this calculation in HSE06 missed 25 measured lines of B to Ti by 0.45 eV on average, mostly on the low side."}, "notes": ["The hole leaves the supercell charged. The DFT code adds 0.56 eV for its periodic images, with the electrons' permittivity of 4.0 to 4.2 that it gives in r²SCAN.", "Counted from the valence band's top, an energy tells as much of that top as of the atom's charge, and a spectrum that is counted from the Fermi level would lie higher.", "The energies are the calculation's own, with no measured line to set their scale. In the supercell, the DFT code's search for a lower state of the electrons was off. Satellites, vibrations and surfaces are left out.", "The remaining notes are on the crystal's structure and ground state.", "The gap in r²SCAN is typically 20 to 30% too narrow, by our tests."], "values": {"binding_energy_from_the_valence_band_top_eV": 398.13, "counted_from": "the valence band's top"}, "structure": {"cell": {"a": 5.223, "b": 7.211, "c": 4.928}, "sites": [["Sc", "4c", 0.0695, 0.25, 0.4783], ["Al", "4a", 0, 0, 0], ["O", "4c", 0.4555, 0.25, 0.6208], ["O", "8d", 0.1948, 0.5617, 0.6916]], "relaxed_in": "r²SCAN", "starting_structure": "a measured one from the Crystallography Open Database"}, "ground_state": {"method": "r²SCAN", "program": "dft", "energy_above_hull_meV_per_atom": 14, "magnetic_order": "none"}, "notes_on_the_results": {"notes": ["The same calculation in plain r²SCAN gives 401.08 eV. Part of that difference is the core's own, and alike in all of the element's crystals."]}, "run_times": {"this_property": ["HSE06 single point (20 atoms, 32 k-points): 24 s on 16 vCPUs (AMD EPYC).", "r²SCAN DFPT permittivity and Born charges with their ground state (20 atoms, 72 k-points): 88 s on 16 vCPUs (Intel Xeon).", "pydefect, image-charge correction: 2 s on 4 vCPUs (AMD EPYC).", "HSE06 ΔSCF core-level binding energy from a ground state and a spin-polarised core-hole run (80 atoms, 8 k-points): 14 min on 16 vCPUs (AMD EPYC).", "r²SCAN single point (20 atoms, 32 k-points): 7 s on 4 vCPUs (AMD EPYC).", "r²SCAN ΔSCF core-level binding energy from a ground state and a spin-polarised core-hole run (80 atoms, 8 k-points): 40 s on 16 vCPUs (AMD EPYC).", "Together these used 4.5 vCPU-hours."]}}